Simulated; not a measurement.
{"formula": "HfZrTiNiPd3As4", "space_group": "Pm", "property": "relaxed structure and formation energy", "method": {"name": "r²SCAN", "program": "dft", "known_error": "On compounds other than oxides and halides in our tests, it missed measured formation enthalpies by 0.06 eV per atom and volumes by 1.6% on average. Its competing phases and elements may have used any of our builds. Put on one zero, their energies agreed within 0.13 meV per atom in nine of ten, but about one magnetic run in fifty ended in another state."}, "notes": ["A learned potential took the relaxation's first steps, and DFT finished it. No distortion of lower symmetry was looked for, except any that an order of spins or orbitals brings, so the crystal may be unstable against one.", "The values with spin–orbit coupling rest on a further run, with no atom moved. All the others leave it out.", "The hull is built from a list of measured and predicted phases of these elements, in the same method. Most of those were relaxed by a learned potential and then loosely by DFT, which in a few left the potential's cell as it was.", "In our tests the cohesive energies of 22 transition metals missed by 0.4 eV per atom on average, and a compound carries its elements' errors in proportion.", "The states at the Fermi level are averaged over about 0.1 eV.", "A label such as Pd1 counts that element's sites, in the structure's order.", "The formation energy is relative to hcp Hf, ω-Zr (lower in r²SCAN than its usual form), ω-Ti (lower in r²SCAN than its usual form), ferromagnetic fcc Ni, fcc Pd (ferromagnetic in r²SCAN, unlike the real metal; the moments lower that metal by about 10 meV per Pd atom) and black As (not its usual form).", "Our list of phases has no other structure of this formula, so none was compared."], "values": {"formation_energy_eV_per_atom": -0.831, "energy_above_hull_meV_per_atom": 17, "cohesive_energy_eV_per_atom": 4.94, "band_gap_eV": 0.0, "states_at_fermi_level_per_eV_per_atom": 0.1, "unenhanced_sommerfeld_coefficient_mJ_per_K2_per_mol_of_atoms": 0.25, "density_g_per_cm3": 8.79, "volume_Å3_per_atom": 17.09, "magnetic_order": "none", "formation_energy_with_spin_orbit_eV_per_atom": -0.829, "band_gap_with_spin_orbit_eV": 0.0, "states_at_fermi_level_with_spin_orbit_per_eV_per_atom": 0.1, "dimensions_of_bonding": 3, "is_polar": true, "nearest_neighbours_Å": {"Ni–As": 2.38, "Pd–As": 2.49, "Ti–As": 2.49, "Hf–As": 2.71, "Zr–As": 2.74}, "neighbours": {"Hf": "5 As (2 at 2.71, 1 at 2.79 and 2 at 2.84 Å), 4 Pd (1 at 2.82, 2 at 2.96 and 1 at 3.23 Å), 2 Ni at 2.90 Å, 2 Ti at 3.34 and 3.38 Å and 2 Zr at 3.52 Å [1 more As at 3.69 Å]", "Zr": "5 As (2 at 2.74, 1 at 2.86 and 2 at 2.89 Å), 1 Ni at 2.84 Å, 5 Pd (2 at 2.91, 2 at 2.93 and 1 at 3.18 Å) and 2 Hf at 3.52 Å [1 more As at 3.80 Å]", "Ti": "5 As (1 at 2.49, 2 at 2.63 and 2 at 2.70 Å), 4 Pd (2 at 2.96, 1 at 3.02 and 1 at 3.21 Å), 2 Ni at 3.04 Å and 2 Hf at 3.34 and 3.38 Å", "Ni": "4 As (1 at 2.38, 2 at 2.45 and 1 at 2.62 Å), 2 Pd at 2.70 Å, 1 Zr at 2.84 Å, 2 Hf at 2.90 Å and 2 Ti at 3.04 Å [NiAs₄ tetrahedron, uneven bonds, angles 100 to 117°]", "Pd1": "4 As (1 at 2.52, 1 at 2.60 and 2 at 2.61 Å), 2 Pd at 2.90 Å, 2 Zr at 2.91 Å, 1 Ti at 3.02 Å and 1 Hf at 3.23 Å", "Pd2": "4 As (3 at 2.50 and 1 at 2.61 Å), 2 Ni at 2.70 Å, 1 Hf at 2.82 Å, 2 Zr at 2.93 Å and 1 Ti at 3.21 Å [PdAs₄ tetrahedron, angles 101 to 116°]", "Pd3": "4 As (2 at 2.49, 1 at 2.51 and 1 at 2.64 Å), 2 Pd at 2.90 Å, 2 Hf at 2.96 Å, 2 Ti at 2.96 Å and 1 Zr at 3.18 Å", "As1": "2 Ni at 2.45 Å, 1 Ti at 2.49 Å, 2 Pd at 2.52 and 2.61 Å and 2 Zr at 2.89 Å", "As2": "4 Pd (2 at 2.49, 1 at 2.50 and 1 at 2.60 Å), 2 Zr at 2.74 Å and 1 Hf at 2.79 Å", "As3": "1 Ni at 2.38 Å, 3 Pd (2 at 2.61 and 1 at 2.64 Å), 2 Ti at 2.70 Å, 2 Hf at 2.71 Å and 1 Zr at 2.86 Å", "As4": "3 Pd (2 at 2.50 and 1 at 2.51 Å), 1 Ni at 2.62 Å, 2 Ti at 2.63 Å and 2 Hf at 2.84 Å"}, "shortest_distances_of_other_pairs_Å": {"Hf–Hf": 3.85, "Zr–Zr": 3.85, "Ti–Ti": 3.85, "Ni–Ni": 3.85}, "lowest_mixture_of_other_formulas": [{"formula": "Zr3Pd4As4", "space_group": "Pm", "share_of_atoms": 0.333, "formation_energy_eV_per_atom": -0.934, "structure_is_from": "OQMD"}, {"formula": "Hf3Pd4As4", "space_group": "Pm", "share_of_atoms": 0.308, "formation_energy_eV_per_atom": -0.847, "structure_is_from": "OQMD"}, {"formula": "Ti3Ni4As4", "space_group": "Pm", "share_of_atoms": 0.25, "formation_energy_eV_per_atom": -0.76, "structure_is_from": "OQMD"}, {"formula": "HfPd5As", "space_group": "P4/mmm", "share_of_atoms": 0.048, "formation_energy_eV_per_atom": -0.684, "structure_is_from": "Alexandria"}, {"formula": "TiAs", "space_group": "P6_3/mmc", "share_of_atoms": 0.045, "formation_energy_eV_per_atom": -1.06, "structure_is_from": "the Materials Project"}, {"formula": "PdAs2", "space_group": "Pa-3", "share_of_atoms": 0.015, "formation_energy_eV_per_atom": -0.345, "structure_is_from": "the Materials Project"}], "energy_above_that_mixture_meV_per_atom": 17}, "structure": {"cell": {"a": 6.458, "b": 3.849, "c": 7.562, "beta": 90.14}, "sites": [["Hf", "1a", 0, 0, 0], ["Zr", "1b", 0.083, 0.5, 0.383], ["Ti", "1a", 0.5034, 0, 0.8778], ["Ni", "1b", 0.1696, 0.5, 0.7519], ["Pd", "1a", 0.3924, 0, 0.2658], ["Pd", "1a", 0.9106, 0, 0.6349], ["Pd", "1b", 0.6878, 0.5, 0.1311], ["As", "1a", 0.3111, 0, 0.5916], ["As", "1a", 0.7892, 0, 0.3213], ["As", "1b", 0.2908, 0.5, 0.0493], ["As", "1b", 0.7685, 0.5, 0.8064]], "relaxed_in": "r²SCAN", "before_relaxation": {"source": "a calculated one from the Open Quantum Materials Database", "space_group": "Pm", "cell": {"a": 6.468, "b": 3.88, "c": 7.611, "beta": 90.14}, "sites": [["Hf", "1a", 0, 0, 0], ["Zr", "1b", 0.0818, 0.5, 0.3798], ["Ti", "1a", 0.504, 0, 0.8762], ["Ni", "1b", 0.174, 0.5, 0.7493], ["Pd", "1a", 0.3918, 0, 0.2612], ["Pd", "1a", 0.9101, 0, 0.6343], ["Pd", "1b", 0.6882, 0.5, 0.1304], ["As", "1a", 0.3149, 0, 0.5873], ["As", "1a", 0.7856, 0, 0.322], ["As", "1b", 0.2917, 0.5, 0.0474], ["As", "1b", 0.7673, 0.5, 0.8039]]}}, "notes_on_the_results": {"notes": ["Through its 5 As, Hf shares edges with 2 Hf, 2 Zr, 2 Ti, 2 Ni and 4 Pd, and corners with 4 Ti and 8 Pd. Through its 5 As, Zr shares edges with 2 Hf, 2 Zr, 1 Ni and 5 Pd, and corners with 4 Ti, 3 Ni and 5 Pd. Through its 5 As, Ti shares edges with 2 Hf, 2 Ti, 2 Ni and 4 Pd, and corners with 4 Hf, 4 Zr, 2 Ni and 6 Pd. Through its 4 As, Ni shares edges with 2 Hf, 1 Zr, 2 Ti and 2 Pd, and corners with 3 Zr, 2 Ti, 2 Ni (Ni–As–Ni 103°) and 6 Pd. Through its 4 As, Pd1 shares edges with 1 Hf, 2 Zr, 1 Ti and 2 Pd, and corners with 3 Hf, 2 Zr, 3 Ti, 4 Ni and 4 Pd (Pd–As–Pd 95 to 117°). Through its 4 As, Pd2 shares edges with 1 Hf, 2 Zr, 1 Ti and 2 Ni, and corners with 3 Hf, 3 Ti and 8 Pd (Pd–As–Pd 101 to 129°). Through its 4 As, Pd3 shares edges with 2 Hf, 1 Zr, 2 Ti and 2 Pd, and corners with 2 Hf, 3 Zr, 2 Ni and 6 Pd (Pd–As–Pd 101 to 129°).", "No lower state came from starting with parallel or opposed spins.", "It has no gap, as the valence and conduction bands overlap, by at least 0.22 eV.", "With spin–orbit coupling it has no gap, as the valence and conduction bands overlap by at least 0.19 eV. Without it there is none, as they overlap by at least 0.22 eV. The two overlaps come from different k-points, so a change in them needn't all be the coupling's."]}, "run_times": {"relaxation_and_ground_state": ["The learned potential PET-OMat, first guess at the structure, which DFT may not use (11 atoms): 12 s on 4 vCPUs (AMD EPYC).", "r²SCAN single point, 4 runs (11 atoms): from 43 s (168 k-points, light settings) to 52 s (192 k-points, light settings) on 4 vCPUs (Intel Xeon), summing to 3.2 min.", "r²SCAN single point, 8 runs: from 15 s (11 atoms, 168 k-points, spin-polarised, light settings) to 62 s (22 atoms, 96 k-points, spin-polarised, light settings) on 16 vCPUs (Intel Xeon), summing to 4.4 min.", "r²SCAN relaxation (11 atoms, 210 k-points, 6 steps): 28 s on 16 vCPUs (Intel Xeon).", "r²SCAN single point with band energies, 3 runs (11 atoms, 240 k-points): from 25 s (bands at 50 k-points) to 2.0 min (bands at 1,109 k-points) on 16 vCPUs (Intel Xeon), summing to 3.2 min.", "r²SCAN single point with band energies (11 atoms, 240 k-points, bands at 10 k-points): 61 s on 4 vCPUs (Intel Xeon).", "r²SCAN single point with density of states (11 atoms, 96 k-points, 768-point k-mesh for the density of states): 32 s on 16 vCPUs (Intel Xeon).", "r²SCAN+SOC single point with density of states (11 atoms, 96 k-points, 768-point k-mesh for the density of states): 71 s on 16 vCPUs (Intel Xeon).", "r²SCAN+SOC single point with band energies (11 atoms, 96 k-points, bands at 15 k-points): 44 s on 16 vCPUs (Intel Xeon).", "Together these used 3.1 vCPU-hours."]}}